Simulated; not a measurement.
{"formula": "KSmP2S6", "space_group": "P2_1", "property": "elastic stiffness", "method": {"name": "r²SCAN, from the stresses under strains of about 1% with the atoms relaxed, at 0 K", "program": "our DFT code", "known_error": "In our tests of r²SCAN on semiconductors and insulators without moments, the bulk modulus was typically 6% from the measured one (167 crystals), and the shear modulus 4%, mostly too high (57)."}, "notes": ["The constants are the independent ones, in Voigt's notation, with x along a and y in the plane of a and b.", "The first three moduli are a polycrystal's, as Hill's means of Reuss's and Voigt's bounds, and they give the sound speeds and the Debye temperature. The hydrostatic bulk modulus is a single crystal's, in the limit of zero pressure. The minimum conductivity is Cahill's estimate of what vibrations alone would carry in the same solid fully disordered, at high temperature, and isn't the crystal's.", "An elastically stable crystal can still have unstable vibrations.", "With 4f held in the core, any softening from those electrons' order or their response to a strain is left out. In our tests on 19 such crystals of trivalent lanthanides, eight of them elements, the bulk modulus was typically 4% from the measured one.", "The remaining notes are on the crystal's structure and ground state.", "Sm is calculated as trivalent, with its 4f electrons held in the core, so their moment and levels are left out. Its PAW file is pslibrary's, regenerated with an added f projector that was set by agreement with VASP.", "Sm's empty 4f level may really lie below the conduction band, and narrow the gap.", "The gap in r²SCAN is usually too narrow, unless a real 4f level lies inside it."], "values": {"bulk_modulus_GPa": 21.5, "shear_modulus_GPa": 12.7, "young_modulus_GPa": 31.9, "poisson_ratio": 0.25, "elastically_stable": true, "elastic_constants_GPa": {"C11": 47.5, "C12": 16.9, "C13": 13.1, "C22": 43.4, "C23": 15.0, "C33": 28.4, "C44": 17.2, "C55": 10.0, "C66": 17.7, "C15": 0.3, "C25": 1.6, "C35": 7.0, "C46": 2.0}, "density_g_per_cm3": 3.01, "hydrostatic_bulk_modulus_GPa": 19.8, "bulk_modulus_bounds_GPa": [19.8, 23.3], "shear_modulus_bounds_GPa": [11.5, 13.9], "universal_anisotropy_index": 1.2, "bulk_over_shear_modulus": 1.69, "young_moduli_along_x_y_z_GPa": [38.0, 32.8, 17.7], "linear_compressibilities_along_x_y_z_per_TPa": [9.04, 9.32, 32.1], "longitudinal_sound_speed_km_per_s": 3.57, "transverse_sound_speed_km_per_s": 2.06, "mean_sound_speed_km_per_s": 2.28, "debye_temperature_K": 234, "minimum_lattice_thermal_conductivity_W_per_m_K": 0.51}, "structure": {"cell": {"a": 6.544, "b": 7.438, "c": 10.055, "beta": 92.9}, "sites": [["K", "2a", 0.1908, 0, 0.5008], ["Sm", "2a", 0.2866, 0.2254, 0.9972], ["P", "2a", 0.1729, 0.714, 0.8298], ["P", "2a", 0.3002, 0.4917, 0.7098], ["S", "2a", 0.0953, 0.2999, 0.2512], ["S", "2a", 0.0974, 0.2919, 0.7318], ["S", "2a", 0.1344, 0.5992, 0.0124], ["S", "2a", 0.3322, 0.5789, 0.5268], ["S", "2a", 0.3986, 0.9059, 0.8344], ["S", "2a", 0.4445, 0.923, 0.1728]], "relaxed_in": "r²SCAN", "starting_structure": "a calculated one from the Open Quantum Materials Database"}, "ground_state": {"method": "r²SCAN", "program": "our DFT code", "energy_above_hull_meV_per_atom": 0, "magnetic_order_without_4f_moments": "none"}, "run_times": {"this_property": ["Our DFT code, r²SCAN relaxation in a fixed cell for the elastic constants, 9 runs (20 atoms, 40 k-points): from 25 s (4 steps) to 49 s (6 steps) on 16 vCPUs (AMD EPYC), summing to 5.7 min."]}}